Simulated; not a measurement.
{"formula": "MgHfAs2", "space_group": "R-3m", "property": "relaxed structure and formation energy", "method": {"name": "r²SCAN", "program": "dft", "known_error": "On compounds other than oxides and halides in our tests, it missed measured formation enthalpies by 0.06 eV per atom and volumes by 1.6% on average. Its competing phases and elements may have used any of our builds. Put on one zero, their energies agreed within 0.13 meV per atom in nine of ten, but about one magnetic run in fifty ended in another state."}, "notes": ["A learned potential took the relaxation's first steps, and DFT finished it. No distortion of lower symmetry was looked for, except any that an order of spins or orbitals brings, so the crystal may be unstable against one.", "The values with spin–orbit coupling rest on a further run, with no atom moved. All the others leave it out.", "The hull is built from a list of measured and predicted phases of these elements, in the same method. Most of those were relaxed by a learned potential and then loosely by DFT, which in a few left the potential's cell as it was.", "In our tests the cohesive energies of 22 transition metals missed by 0.4 eV per atom on average, and a compound carries its elements' errors in proportion.", "The states at the Fermi level are averaged over about 0.1 eV.", "The formation energy is relative to hcp Mg, hcp Hf and black As (not its usual form).", "Our list of phases has no other structure of this formula, so none was compared."], "structure": {"cell": {"a": 3.848, "c": 19.213}, "sites": [["Mg", "3a", 0, 0, 0], ["Hf", "3b", 0, 0, 0.5], ["As", "6c", 0, 0, 0.2481]], "relaxed_in": "r²SCAN", "before_relaxation": {"source": "a calculated one from the Alexandria database", "space_group": "R-3m", "cell": {"a": 3.859, "c": 19.334}, "sites": [["Mg", "3a", 0, 0, 0], ["Hf", "3b", 0, 0, 0.5], ["As", "6c", 0, 0, 0.2482]]}}, "values": {"formation_energy_eV_per_atom": -0.932, "energy_above_hull_meV_per_atom": 0, "cohesive_energy_eV_per_atom": 4.39, "band_gap_eV": 0.0, "states_at_fermi_level_per_eV_per_atom": 0.15, "unenhanced_sommerfeld_coefficient_mJ_per_K2_per_mol_of_atoms": 0.35, "density_g_per_cm3": 7.13, "volume_Å3_per_atom": 20.53, "magnetic_order": "none", "formation_energy_with_spin_orbit_eV_per_atom": -0.932, "band_gap_with_spin_orbit_eV": 0.0, "states_at_fermi_level_with_spin_orbit_per_eV_per_atom": 0.15, "dimensions_of_bonding": 3, "is_polar": false, "nearest_neighbours_Å": {"Hf–As": 2.72, "Mg–As": 2.76}, "neighbours": {"Mg": "6 As at 2.76 Å [MgAs₆ octahedron]", "Hf": "6 As at 2.72 Å [HfAs₆ octahedron]", "As": "3 Hf at 2.72 Å and 3 Mg at 2.76 Å"}, "shortest_distances_of_other_pairs_Å": {"Mg–Mg": 3.85, "Hf–Hf": 3.85, "Mg–Hf": 3.9}, "lowest_mixture_of_other_formulas": [{"formula": "Mg3As2", "space_group": "Ia-3", "share_of_atoms": 0.417, "formation_energy_eV_per_atom": -0.794, "structure_is_from": "the Materials Project"}, {"formula": "HfAs", "space_group": "P6_3/mmc", "share_of_atoms": 0.333, "formation_energy_eV_per_atom": -1.151, "structure_is_from": "the Materials Project"}, {"formula": "HfAs2", "space_group": "Pnma", "share_of_atoms": 0.25, "formation_energy_eV_per_atom": -0.842, "structure_is_from": "the Materials Project"}], "energy_above_that_mixture_meV_per_atom": -8}, "notes_on_the_results": {"notes": ["Through its 6 As, Mg shares edges with 6 Mg and 6 Hf, and corners with 6 Hf. Through its 6 As, Hf shares edges with 6 Mg and 6 Hf, and corners with 6 Mg.", "The relaxed crystal is itself among the listed phases, one from Alexandria.", "No moments survive from a start with parallel spins.", "Its electrons could fill whole bands, but these overlap the next by at least 0.70 eV."]}, "run_times": {"relaxation_and_ground_state": ["The learned potential PET-MAD, first guess at the structure, which DFT may not use (4 atoms): 26 s on 4 vCPUs (Intel Xeon).", "r²SCAN single point, 3 runs (4 atoms): from 5 s (500 k-points, light settings) to 8 s (500 k-points, spin-polarised, light settings) on 4 vCPUs (AMD EPYC), summing to 19 s.", "r²SCAN relaxation (4 atoms, 500 k-points, 5 steps): 10 s on 4 vCPUs (AMD EPYC).", "r²SCAN relaxation (4 atoms, 2,916 k-points, 4 steps): 13 s on 16 vCPUs (AMD EPYC).", "r²SCAN single point with band energies (4 atoms, 500 k-points, bands at 300 k-points): 12 s on 4 vCPUs (AMD EPYC).", "r²SCAN single point with density of states (4 atoms, 1,728 k-points): 16 s on 4 vCPUs (AMD EPYC).", "r²SCAN+SOC single point with density of states (4 atoms, 1,728 k-points): 18 s on 16 vCPUs (AMD EPYC).", "Together these used 14 vCPU-minutes."]}}